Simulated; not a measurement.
{"formula": "Rh3Zn2Ga", "space_group": "P-3m1", "property": "orbital make-up of the electronic states", "method": {"name": "r²SCAN, with Löwdin's projections of the states", "program": "our DFT code", "known_error": "In our tests on 61 crystals, our DFT code and VASP agreed within 0.05 eV on a centre and 1 point on a share nine times in ten, but another choice of orbitals often changes a share by 10 to 60% of itself, and typically moves a centre by 0.1 eV, or by 0.3 for an early metal's d and 0.7 for a metal's p."}, "notes": ["Our DFT code projects the states on free atoms' orbitals, made orthogonal by Löwdin's method, and our own script averages over energy, so counts and shares are approximate.", "A shell's centre is the mean energy of the middle 80% of its filled states, over all its element's atoms, and its marks are the means around their 10% and 90% points. Its count includes its share of the bonds, so a formally empty shell has one too.", "In our tests against measurement (in arXiv:1505.05245 and arXiv:2007.11150), r²SCAN put the d states of Zn and Cd 1.6 to 3.2 eV too high.", "Energies are from the Fermi level, and states are counted down to −12 eV, or −17 for Zn 3d, Ga 4s and Ga 4p. A shell may have gaps between its marks, so its centre is a mean and needn't be a level. Weight in a distant band can pull a mark far out, and the centre too.", "Densities of states are of both spins, and are converged to about 5%, except beside narrow peaks and in dips. Those at the Fermi level are averaged over about 0.1 eV, so beside a steep edge they take in its tail.", "The rest of the states lies in shells that aren't named, such as most elements' outer s, or in no orbital, as between the atoms. Most metals' empty p shells aren't projected on, so their neighbours' counts and shares take in part of that weight."], "values": {"filled_shells": {"Rh 4d": {"electrons_per_atom": 8.6, "centre_eV": -2.2, "lower_mark_eV": -4.9, "upper_mark_eV": -0.7}, "Zn 3d": {"electrons_per_atom": 10.0, "centre_eV": -6.89, "lower_mark_eV": -7.2, "upper_mark_eV": -5.9}, "Ga 4s": {"electrons_per_atom": 1.2, "centre_eV": -7.25, "lower_mark_eV": -9.0, "upper_mark_eV": -3.1}, "Ga 4p": {"electrons_per_atom": 2.3, "centre_eV": -3.89, "lower_mark_eV": -6.9, "upper_mark_eV": -1.2}}, "states_at_the_fermi_level_per_eV_per_atom": 0.33, "mean_states_per_eV_per_atom_in_ranges_from_the_fermi_level": {"−1.5 to 0 eV": 1.13, "−0.3 to 0 eV": 0.38, "0 to 0.3 eV": 0.3, "0 to 1.5 eV": 0.22}, "shares_at_the_fermi_level_percent": {"Rh 4d": 74, "Ga 4p": 8, "Zn 3d": 2, "Ga 4s": 2, "the rest": 15}, "states_at_the_fermi_level_per_eV_per_atom_of_its_element": {"Rh 4d": 0.48, "Zn 3d": 0.018, "Ga 4s": 0.033, "Ga 4p": 0.16}}, "structure": {"cell": {"a": 4.225, "c": 10.346}, "sites": [["Rh", "2c", 0, 0, 0.2473], ["Rh", "2d", "1/3", "2/3", 0.0832], ["Rh", "2d", "1/3", "2/3", 0.5864], ["Zn", "1a", 0, 0, 0], ["Zn", "1b", 0, 0, 0.5], ["Zn", "2d", "1/3", "2/3", 0.3373], ["Ga", "2d", "1/3", "2/3", 0.8332]], "relaxed_in": "r²SCAN", "starting_structure": "a guess, made by putting other elements into another crystal's structure, and relaxing or resizing it with learned potentials"}, "ground_state": {"method": "r²SCAN", "program": "our DFT code", "energy_above_hull_meV_per_atom": 0, "magnetic_order": "none"}, "notes_on_the_results": {"notes": ["Within 1.5 eV of the Fermi level the density of states, per eV and atom and averaged over about 0.1 eV, is highest (1.70) at −0.95 eV. It stays above half of that from −2.28 to −0.48 eV, which reaches beyond those 1.5 eV. Within 1.5 eV of the Fermi level it is lowest (0.13) at +0.75 eV."]}, "run_times": {"this_property": ["Our DFT code, r²SCAN single point with density of states (12 atoms, 400 k-points, 2,268-point k-mesh for the density of states): 45 s on 16 vCPUs (Intel Xeon)."]}}